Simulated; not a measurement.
{"formula": "BaCr4S7", "space_group": "P2_1/c", "property": "Bader charges", "method": {"name": "r²SCAN, with Bader's analysis of the density", "program": "our DFT code", "known_error": "In our tests on over 100 crystals, our DFT code's and VASP's mean charges of an element differed by 0.01 e in the median, and by about 0.3 e at most, in perchlorates, where our DFT code's match a calculation with all the electrons."}, "notes": ["Sites are numbered by element in the order of the structure's list, and are given only where an element's atoms differ by 0.05 e or more.", "A Bader charge is not an oxidation state: in a salt it's usually smaller, and in an alloy it also counts how the atoms share the space.", "Our own script averages the atoms' charges, and gives any maximum of the density on a bond between two like atoms of a non-metal or metalloid to those atoms.", "The remaining notes are on the crystal's structure and ground state.", "r²SCAN can choose the wrong magnetic order, or give one to a crystal that really has none."], "caution": "The crystal's structure or ground state is in some doubt; see the notes after the results.", "structure": {"cell": {"a": 6.79, "b": 22.885, "c": 5.943, "beta": 89.97}, "sites": [["Ba", "4e", 0.1281, 0.1721, 0.1068], ["Cr", "4e", 0.1279, 0.5005, 0.2317], ["Cr", "4e", 0.3688, 0.7494, 0.1184], ["Cr", "4e", 0.3706, 0.6274, 0.7412], ["Cr", "4e", 0.3751, 0.0076, 0.2558], ["S", "4e", 0.1196, 0.062, 0.4168], ["S", "4e", 0.1279, 0.5555, 0.5866], ["S", "4e", 0.1365, 0.7005, 0.865], ["S", "4e", 0.3725, 0.5605, 0.0606], ["S", "4e", 0.3684, 0.6695, 0.3787], ["S", "4e", 0.3792, 0.0596, 0.9047], ["S", "4e", 0.3987, 0.2009, 0.6353]], "relaxed_in": "r²SCAN", "starting_structure": "a calculated one from the Materials Project"}, "values": {"mean_charges_e": {"Ba": 1.57, "Cr": 1.39, "S": -1.02}, "charges_of_unlike_sites_e": {"S1": -0.97, "S2": -1.01, "S3": -1.08, "S4": -0.94, "S5": -1.03, "S6": -1.04, "S7": -1.07}, "mean_basin_volumes_Å3": {"Ba": 26.7, "Cr": 9.5, "S": 23.7}}, "ground_state": {"method": "r²SCAN", "program": "our DFT code", "energy_above_hull_meV_per_atom": 8, "magnetic_order": "antiferromagnetic"}, "notes_on_the_results": {"notes": ["The remaining notes are on the crystal's structure and ground state.", "Without a U, the gap in r²SCAN of a compound with moments on an open d shell can be several times too narrow."]}, "run_times": {"this_property": ["Our DFT code, r²SCAN single point with Bader charges (96 atoms, 24 k-points, spin-polarised): 7.8 min on 16 vCPUs (AMD EPYC)."]}}